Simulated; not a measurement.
{"formula": "LiSrYSe3", "space_group": "C2/m", "property": "band gap", "method": {"name": "HSE06, without phonons or spin–orbit coupling, but for the values that name the coupling", "program": "dft", "known_error": "In our tests on 150 semiconductors to which it gave 1 to 4 eV, HSE06 missed the measured gap by 0.3 eV on average, and was up to about 1 eV too narrow in ionic ones."}, "notes": ["In our tests on 16 gaps under 4 eV, HSE06 with the coupling was 0.2 eV narrower than measured on average, and it can be 1 eV narrower in an ionic crystal.", "Coordinates of k are in the reciprocal axes of the conventional cell."], "structure": {"cell": {"a": 17.644, "b": 4.109, "c": 8.617, "beta": 104.2}, "sites": [["Li", "4i", 0.0035, 0, 0.7009], ["Sr", "4i", 0.3662, 0, 0.9346], ["Y", "4i", 0.3341, 0, 0.4122], ["Se", "2a", 0, 0, 0], ["Se", "2d", 0, 0.5, 0.5], ["Se", "4i", 0.1672, 0, 0.3569], ["Se", "4i", 0.176, 0, 0.8177]], "relaxed_in": "r²SCAN+rVV10", "starting_structure": "a calculated one from the Open Quantum Materials Database"}, "values": {"band_gap_eV": 2.11, "gap_type": "indirect", "valence_top_at": "Γ", "conduction_bottom_at": "zone-boundary point k = (1, 0, 0)", "least_direct_gap_eV": 2.39, "least_direct_gap_at": "zone-boundary point k = (1, 0, 0)", "band_gap_with_spin_orbit_eV": 2.05}, "ground_state": {"method": "r²SCAN+rVV10", "program": "dft", "energy_above_hull_meV_per_atom": 13, "band_gap_eV": 1.68, "magnetic_order": "none"}, "notes_on_the_results": {"notes": ["The gap with spin–orbit coupling is HSE06's, less the 0.06 eV that the coupling takes from the gap in r²SCAN on this structure."]}, "run_times": {"this_property": ["HSE06 single point with band energies (12 atoms, 36 k-points, bands at 3 k-points): 36 s on 16 vCPUs (Intel Xeon).", "r²SCAN single point, 2 runs (12 atoms): 10 s (36 k-points) and 32 s (135 k-points) on 4 vCPUs (Intel Xeon).", "r²SCAN single point with band energies (12 atoms, 36 k-points, bands at 65 k-points): 22 s on 16 vCPUs (Intel Xeon).", "r²SCAN single point with band energies (12 atoms, 36 k-points, bands at 10 k-points): 19 s on 4 vCPUs (Intel Xeon).", "r²SCAN+SOC single point with band energies (12 atoms, 36 k-points, with a search for the band edges over many further k-points): 28 s on 16 vCPUs (Intel Xeon).", "Together these used 27 vCPU-minutes.", "Of these, the runs added for a study of the band edges with spin–orbit coupling (methods run: r²SCAN, r²SCAN+SOC) used 17 vCPU-minutes.", "A calculation may also rest on runs that weren't added for it."]}}